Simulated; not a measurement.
{"formula": "Y2TiPt3Si4", "space_group": "P-4m2", "property": "band gap", "method": {"name": "HSE06, without phonons or spin–orbit coupling", "program": "dft", "known_error": "In our tests HSE06 closed several narrow gaps, of up to 0.3 eV, and an optical one of 0.75 eV. A zero can also be false where the real crystal has a lower symmetry."}, "structure": {"cell": {"a": 4.099, "c": 10.387}, "sites": [["Y", "2g", 0, 0.5, 0.2557], ["Ti", "1a", 0, 0, 0], ["Pt", "1b", 0.5, 0.5, 0], ["Pt", "2g", 0, 0.5, 0.6228], ["Si", "1c", 0.5, 0.5, 0.5], ["Si", "1d", 0, 0, 0.5], ["Si", "2g", 0, 0.5, 0.8557]], "relaxed_in": "r²SCAN", "starting_structure": "a calculated one from the Alexandria database"}, "values": {"band_gap_eV": 0.0, "band_gap_with_spin_orbit_eV": null}, "ground_state": {"method": "r²SCAN", "program": "dft", "energy_above_hull_meV_per_atom": 29, "band_gap_eV": 0.0, "band_gap_with_spin_orbit_eV": 0.0, "magnetic_order": "none"}, "notes_on_the_results": {"notes": ["HSE06 with spin–orbit coupling wasn't run, since so plain a metal would have no gap with it either."]}, "run_times": {"this_property": ["HSE06 single point with band energies (10 atoms, 147 k-points, bands at 10 k-points): 40 s on 16 vCPUs (AMD EPYC)."]}}